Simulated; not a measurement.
{"series": "On GaN(0001), with three F for every four top Ga atoms, a compound of Si hands one Cl to one Ga atom, and leaves with one of the surface's halogen atoms", "what_changes": "the ligands that stay", "about": "These values are gathered from the members' own records, and the series may have further members that aren't given here. A pair of members is compared in the methods that have both. The methods disagree on it if two put it in opposite orders, each by more than any stated margin, and it's otherwise too close to tell if one is within that margin. Signs are counted likewise. A percentage is null where the mean size is within the margin. Agreement between methods doesn't show that they're right.", "quantities": [{"quantity": "the barrier from the lowest earlier minimum on the surface to the saddle, in eV", "methods_and_checks": ["A model of a step in thermal atomic layer etching. Materials and reagents are varied systematically, so this pair needn't be a known or workable etch. A star marks what is bound to the surface. Each gas is the one written molecule, though some would condense or form dimers, as those of Al and Ga do strongly. Plane-wave PAW DFT on slabs in the DFT code, with no zero-point terms. A learned potential proposed the structures, r²SCAN+rVV10 converged them, and any other method is a single point on those. This sort missed our check against the temperatures at which chlorosilanes begin to exchange Cl for F on fluoride powders, which tests only an order. Over 14 cases, the path's highest point over the free reagent in r²SCAN+rVV10 put 16 of 22 like pairs (73%) in the measured order, where the mark was 75% and chance gives 50%. No other reagent or sort of surface was tested. Si(CH₃)₄, which doesn't react, lay above SiCl₄ on 5 of the 5 fluorides that have both values, where the mark was 5 of 6. No single step's measured barrier was found. RPBE has no dispersion term, so can put a state that dispersion binds, as it does a large adsorbed molecule, far too high. The methods' agreement is therefore also counted without it. A search with twice the effort and another seed led DFT to a highest saddle or a product over 0.1 eV lower in 8 of 28 repeated cases (by up to 1.19 eV), and to another sort of outcome in 3. On bare oxides alone, it found a lower one in 4 of 7. "], "members": [{"member": "SiCl₂(CH₃)₂", "note": "F* + SiCl₂(CH₃)₂ → Cl* + SiFCl(CH₃)₂. Si goes to a bridging F that isn't bonded to that Ga atom. The path starts after a move of one of the surface's F, whose barrier is unknown. In r²SCAN+rVV10 this path's own products lie 0.2 eV above the saddle. Its own record lists a doubt.", "r²SCAN+rVV10": 0.44, "HSE06-D3(BJ)": 0.66, "rev-vdW-DF2": 0.33, "RPBE": 0.37, "ωB97M-V": 0.34}, {"member": "SiCl₄", "note": "F* + SiCl₄ → Cl* + SiFCl₃. Si goes to a terminal F that isn't bonded to that Ga atom. The path's last stretch only trades one F for another, and may not be needed. The path starts after a move of one of the surface's F, whose barrier is unknown. Its own record lists a doubt. ", "r²SCAN+rVV10": 0.14, "HSE06-D3(BJ)": 0.18, "rev-vdW-DF2": 0.12, "RPBE": 0.27, "ωB97M-V": 0.15}, {"member": "SiHCl(CH₃)₂", "note": "F* + SiHCl(CH₃)₂ → Cl* + SiHF(CH₃)₂. Si goes to a bridging F that isn't bonded to that Ga atom. Another pose relaxed to a reacted state, so there may be an easier way. The path starts after a move of one of the surface's F, whose barrier is unknown. In r²SCAN+rVV10 this path's own products lie 0.4 eV above the saddle. Its own record lists a doubt.", "r²SCAN+rVV10": 0.43, "HSE06-D3(BJ)": 0.65, "rev-vdW-DF2": 0.49, "RPBE": 0.9, "ωB97M-V": 0.38}], "agreement": {"margin": 0.03, "all methods but RPBE": {"on_each_member's_sign": {"agree": 3, "disagree": 0}, "on_each_pair's_order": {"agree": 2, "disagree": 0, "too_close_to_tell": 1}}, "all methods": {"on_each_member's_sign": {"agree": 3, "disagree": 0}, "on_each_pair's_order": {"agree": 2, "disagree": 0, "too_close_to_tell": 1}}, "HSE06-D3(BJ) against r²SCAN+rVV10": {"on_each_member's_sign": {"agree": 3, "disagree": 0}, "on_each_pair's_order": {"agree": 2, "disagree": 0, "too_close_to_tell": 1}, "mean_difference": 0.16, "mean_absolute_difference_as_percent_of_the_mean_size": 47.5, "mean_absolute_difference_in_changes_between_members_as_percent_of_their_mean_size": 60.0}, "rev-vdW-DF2 against r²SCAN+rVV10": {"on_each_member's_sign": {"agree": 3, "disagree": 0}, "on_each_pair's_order": {"agree": 2, "disagree": 0, "too_close_to_tell": 1}, "mean_difference": -0.0233, "mean_absolute_difference_as_percent_of_the_mean_size": 18.8, "mean_absolute_difference_in_changes_between_members_as_percent_of_their_mean_size": 56.7}, "ωB97M-V against r²SCAN+rVV10": {"on_each_member's_sign": {"agree": 3, "disagree": 0}, "on_each_pair's_order": {"agree": 2, "disagree": 0, "too_close_to_tell": 1}, "mean_difference": -0.0467, "mean_absolute_difference_as_percent_of_the_mean_size": 15.8, "mean_absolute_difference_in_changes_between_members_as_percent_of_their_mean_size": 36.7}, "RPBE against r²SCAN+rVV10": {"on_each_member's_sign": {"agree": 3, "disagree": 0}, "on_each_pair's_order": {"agree": 2, "disagree": 0, "too_close_to_tell": 1}, "mean_difference": 0.177, "mean_absolute_difference_as_percent_of_the_mean_size": 66.3, "mean_absolute_difference_in_changes_between_members_as_percent_of_their_mean_size": 180.0}}}, {"quantity": "the largest rise on the whole way from the reactants to the products, any desorption included, in eV", "methods_and_checks": ["A model of a step in thermal atomic layer etching. Materials and reagents are varied systematically, so this pair needn't be a known or workable etch. A star marks what is bound to the surface. Each gas is the one written molecule, though some would condense or form dimers, as those of Al and Ga do strongly. Plane-wave PAW DFT on slabs in the DFT code, with no zero-point terms. A learned potential proposed the structures, r²SCAN+rVV10 converged them, and any other method is a single point on those. This sort missed our check against the temperatures at which chlorosilanes begin to exchange Cl for F on fluoride powders, which tests only an order. Over 14 cases, the path's highest point over the free reagent in r²SCAN+rVV10 put 16 of 22 like pairs (73%) in the measured order, where the mark was 75% and chance gives 50%. No other reagent or sort of surface was tested. Si(CH₃)₄, which doesn't react, lay above SiCl₄ on 5 of the 5 fluorides that have both values, where the mark was 5 of 6. No single step's measured barrier was found. RPBE has no dispersion term, so can put a state that dispersion binds, as it does a large adsorbed molecule, far too high. The methods' agreement is therefore also counted without it. A search with twice the effort and another seed led DFT to a highest saddle or a product over 0.1 eV lower in 8 of 28 repeated cases (by up to 1.19 eV), and to another sort of outcome in 3. On bare oxides alone, it found a lower one in 4 of 7. "], "members": [{"member": "SiCl₂(CH₃)₂", "note": "F* + SiCl₂(CH₃)₂ → Cl* + SiFCl(CH₃)₂. Si goes to a bridging F that isn't bonded to that Ga atom. The path starts after a move of one of the surface's F, whose barrier is unknown. In r²SCAN+rVV10 this path's own products lie 0.2 eV above the saddle. It runs up to products 0.1 eV above their lowest form. Its own record lists a doubt.", "r²SCAN+rVV10": 1.33, "HSE06-D3(BJ)": 1.43, "rev-vdW-DF2": 1.08, "RPBE": 0.37, "ωB97M-V": 1.38}, {"member": "SiCl₄", "note": "F* + SiCl₄ → Cl* + SiFCl₃. Si goes to a terminal F that isn't bonded to that Ga atom. The path's last stretch only trades one F for another, and may not be needed. The path starts after a move of one of the surface's F, whose barrier is unknown. Its rise runs up to a product that has a lower form."}, {"member": "SiHCl(CH₃)₂", "note": "F* + SiHCl(CH₃)₂ → Cl* + SiHF(CH₃)₂. Si goes to a bridging F that isn't bonded to that Ga atom. Another pose relaxed to a reacted state, so there may be an easier way. The path starts after a move of one of the surface's F, whose barrier is unknown. In r²SCAN+rVV10 this path's own products lie 0.4 eV above the saddle. In r²SCAN+rVV10 it is the leaving molecule's desorption (with any later settling of the surface), after the exchange, from the most strongly bound state that a separate search found, into which no path was calculated. Along the path alone it's 1.30 eV. It runs up to products 0.1 eV above their lowest form. Its own record lists a doubt.", "r²SCAN+rVV10": 1.43, "HSE06-D3(BJ)": 1.57, "rev-vdW-DF2": 1.15, "RPBE": 0.9, "ωB97M-V": 1.45}], "agreement": {"margin": 0.03, "all methods but RPBE": {"on_each_member's_sign": {"agree": 2, "disagree": 0}, "on_each_pair's_order": {"agree": 1, "disagree": 0}}, "all methods": {"on_each_member's_sign": {"agree": 2, "disagree": 0}, "on_each_pair's_order": {"agree": 1, "disagree": 0}}, "HSE06-D3(BJ) against r²SCAN+rVV10": {"on_each_member's_sign": {"agree": 2, "disagree": 0}, "on_each_pair's_order": {"agree": 1, "disagree": 0}, "mean_difference": 0.12, "mean_absolute_difference_as_percent_of_the_mean_size": 8.7, "mean_absolute_difference_in_changes_between_members_as_percent_of_their_mean_size": 40.0}, "rev-vdW-DF2 against r²SCAN+rVV10": {"on_each_member's_sign": {"agree": 2, "disagree": 0}, "on_each_pair's_order": {"agree": 1, "disagree": 0}, "mean_difference": -0.265, "mean_absolute_difference_as_percent_of_the_mean_size": 19.2, "mean_absolute_difference_in_changes_between_members_as_percent_of_their_mean_size": 30.0}, "ωB97M-V against r²SCAN+rVV10": {"on_each_member's_sign": {"agree": 2, "disagree": 0}, "on_each_pair's_order": {"agree": 1, "disagree": 0}, "mean_difference": 0.035, "mean_absolute_difference_as_percent_of_the_mean_size": 2.5, "mean_absolute_difference_in_changes_between_members_as_percent_of_their_mean_size": 30.0}, "RPBE against r²SCAN+rVV10": {"on_each_member's_sign": {"agree": 2, "disagree": 0}, "on_each_pair's_order": {"agree": 1, "disagree": 0}, "mean_difference": -0.745, "mean_absolute_difference_as_percent_of_the_mean_size": 54.0, "mean_absolute_difference_in_changes_between_members_as_percent_of_their_mean_size": 430.0}}}, {"quantity": "the saddle's energy from the gas, in eV", "methods_and_checks": ["A model of a step in thermal atomic layer etching. Materials and reagents are varied systematically, so this pair needn't be a known or workable etch. A star marks what is bound to the surface. Each gas is the one written molecule, though some would condense or form dimers, as those of Al and Ga do strongly. Plane-wave PAW DFT on slabs in the DFT code, with no zero-point terms. A learned potential proposed the structures, r²SCAN+rVV10 converged them, and any other method is a single point on those. This sort missed our check against the temperatures at which chlorosilanes begin to exchange Cl for F on fluoride powders, which tests only an order. Over 14 cases, the path's highest point over the free reagent in r²SCAN+rVV10 put 16 of 22 like pairs (73%) in the measured order, where the mark was 75% and chance gives 50%. No other reagent or sort of surface was tested. Si(CH₃)₄, which doesn't react, lay above SiCl₄ on 5 of the 5 fluorides that have both values, where the mark was 5 of 6. No single step's measured barrier was found. RPBE has no dispersion term, so can put a state that dispersion binds, as it does a large adsorbed molecule, far too high. The methods' agreement is therefore also counted without it. A search with twice the effort and another seed led DFT to a highest saddle or a product over 0.1 eV lower in 8 of 28 repeated cases (by up to 1.19 eV), and to another sort of outcome in 3. On bare oxides alone, it found a lower one in 4 of 7. "], "members": [{"member": "SiCl₂(CH₃)₂", "note": "F* + SiCl₂(CH₃)₂ → Cl* + SiFCl(CH₃)₂. Si goes to a bridging F that isn't bonded to that Ga atom. The path starts after a move of one of the surface's F, whose barrier is unknown. In r²SCAN+rVV10 this path's own products lie 0.2 eV above the saddle. Its own record lists a doubt.", "r²SCAN+rVV10": -0.98, "HSE06-D3(BJ)": -1.1, "rev-vdW-DF2": -0.79, "RPBE": 0.23, "ωB97M-V": -1.03}, {"member": "SiCl₄", "note": "F* + SiCl₄ → Cl* + SiFCl₃. Si goes to a terminal F that isn't bonded to that Ga atom. The path's last stretch only trades one F for another, and may not be needed. The path starts after a move of one of the surface's F, whose barrier is unknown. Its own record lists a doubt.", "r²SCAN+rVV10": -0.84, "HSE06-D3(BJ)": -0.82, "rev-vdW-DF2": -0.55, "RPBE": 0.91, "ωB97M-V": -0.85}, {"member": "SiHCl(CH₃)₂", "note": "F* + SiHCl(CH₃)₂ → Cl* + SiHF(CH₃)₂. Si goes to a bridging F that isn't bonded to that Ga atom. Another pose relaxed to a reacted state, so there may be an easier way. The path starts after a move of one of the surface's F, whose barrier is unknown. In r²SCAN+rVV10 this path's own products lie 0.4 eV above the saddle. Its own record lists a doubt.", "r²SCAN+rVV10": -1.05, "HSE06-D3(BJ)": -1.04, "rev-vdW-DF2": -0.7, "RPBE": 0.7, "ωB97M-V": -0.99}], "agreement": {"margin": 0.03, "all methods but RPBE": {"on_each_member's_sign": {"agree": 3, "disagree": 0}, "on_each_pair's_order": {"agree": 2, "disagree": 1}}, "all methods": {"on_each_member's_sign": {"agree": 0, "disagree": 3}, "on_each_pair's_order": {"agree": 2, "disagree": 1}}, "HSE06-D3(BJ) against r²SCAN+rVV10": {"on_each_member's_sign": {"agree": 3, "disagree": 0}, "on_each_pair's_order": {"agree": 2, "disagree": 1}, "mean_difference": -0.03, "mean_absolute_difference_as_percent_of_the_mean_size": 5.2, "mean_absolute_difference_in_changes_between_members_as_percent_of_their_mean_size": 66.7}, "rev-vdW-DF2 against r²SCAN+rVV10": {"on_each_member's_sign": {"agree": 3, "disagree": 0}, "on_each_pair's_order": {"agree": 2, "disagree": 1}, "mean_difference": 0.277, "mean_absolute_difference_as_percent_of_the_mean_size": 28.9, "mean_absolute_difference_in_changes_between_members_as_percent_of_their_mean_size": 76.2}, "ωB97M-V against r²SCAN+rVV10": {"on_each_member's_sign": {"agree": 3, "disagree": 0}, "on_each_pair's_order": {"agree": 2, "disagree": 1}, "mean_difference": 0.0, "mean_absolute_difference_as_percent_of_the_mean_size": 4.2, "mean_absolute_difference_in_changes_between_members_as_percent_of_their_mean_size": 52.4}, "RPBE against r²SCAN+rVV10": {"on_each_member's_sign": {"agree": 0, "disagree": 3}, "on_each_pair's_order": {"agree": 2, "disagree": 1}, "mean_difference": 1.57, "mean_absolute_difference_as_percent_of_the_mean_size": 164.1, "mean_absolute_difference_in_changes_between_members_as_percent_of_their_mean_size": 257.1}}}, {"quantity": "the adsorption energy, in eV", "methods_and_checks": ["A model of a step in thermal atomic layer etching. Materials and reagents are varied systematically, so this pair needn't be a known or workable etch. A star marks what is bound to the surface. Each gas is the one written molecule, though some would condense or form dimers, as those of Al and Ga do strongly. Plane-wave PAW DFT on slabs in the DFT code, with no zero-point terms. A learned potential proposed the structures, r²SCAN+rVV10 converged them, and any other method is a single point on those. This sort missed our check against the temperatures at which chlorosilanes begin to exchange Cl for F on fluoride powders, which tests only an order. Over 14 cases, the path's highest point over the free reagent in r²SCAN+rVV10 put 16 of 22 like pairs (73%) in the measured order, where the mark was 75% and chance gives 50%. No other reagent or sort of surface was tested. Si(CH₃)₄, which doesn't react, lay above SiCl₄ on 5 of the 5 fluorides that have both values, where the mark was 5 of 6. No single step's measured barrier was found. RPBE has no dispersion term, so can put a state that dispersion binds, as it does a large adsorbed molecule, far too high. The methods' agreement is therefore also counted without it. A search with twice the effort and another seed led DFT to a highest saddle or a product over 0.1 eV lower in 8 of 28 repeated cases (by up to 1.19 eV), and to another sort of outcome in 3. On bare oxides alone, it found a lower one in 4 of 7. "], "members": [{"member": "SiCl₂(CH₃)₂", "note": "F* + SiCl₂(CH₃)₂ → Cl* + SiFCl(CH₃)₂. Its own record lists a doubt.", "r²SCAN+rVV10": -1.42, "HSE06-D3(BJ)": -1.77, "rev-vdW-DF2": -1.12, "RPBE": -0.14, "ωB97M-V": -1.36}, {"member": "SiCl₄", "note": "F* + SiCl₄ → Cl* + SiFCl₃. The gas is bound as an adduct, by its Si to the surface's F. Its own record lists a doubt. ", "r²SCAN+rVV10": -0.99, "HSE06-D3(BJ)": -1.0, "rev-vdW-DF2": -0.67, "RPBE": 0.75, "ωB97M-V": -1.0}, {"member": "SiHCl(CH₃)₂", "note": "F* + SiHCl(CH₃)₂ → Cl* + SiHF(CH₃)₂. Its own record lists a doubt.", "r²SCAN+rVV10": -1.48, "HSE06-D3(BJ)": -1.69, "rev-vdW-DF2": -1.19, "RPBE": -0.21, "ωB97M-V": -1.37}], "agreement": {"margin": 0.03, "all methods but RPBE": {"on_each_member's_sign": {"agree": 3, "disagree": 0}, "on_each_pair's_order": {"agree": 2, "disagree": 1}}, "all methods": {"on_each_member's_sign": {"agree": 2, "disagree": 1}, "on_each_pair's_order": {"agree": 2, "disagree": 1}}, "HSE06-D3(BJ) against r²SCAN+rVV10": {"on_each_member's_sign": {"agree": 3, "disagree": 0}, "on_each_pair's_order": {"agree": 2, "disagree": 1}, "mean_difference": -0.19, "mean_absolute_difference_as_percent_of_the_mean_size": 14.7, "mean_absolute_difference_in_changes_between_members_as_percent_of_their_mean_size": 69.4}, "rev-vdW-DF2 against r²SCAN+rVV10": {"on_each_member's_sign": {"agree": 3, "disagree": 0}, "on_each_pair's_order": {"agree": 3, "disagree": 0}, "mean_difference": 0.303, "mean_absolute_difference_as_percent_of_the_mean_size": 23.4, "mean_absolute_difference_in_changes_between_members_as_percent_of_their_mean_size": 6.1}, "ωB97M-V against r²SCAN+rVV10": {"on_each_member's_sign": {"agree": 3, "disagree": 0}, "on_each_pair's_order": {"agree": 2, "disagree": 0, "too_close_to_tell": 1}, "mean_difference": 0.0533, "mean_absolute_difference_as_percent_of_the_mean_size": 4.6, "mean_absolute_difference_in_changes_between_members_as_percent_of_their_mean_size": 24.5}, "RPBE against r²SCAN+rVV10": {"on_each_member's_sign": {"agree": 2, "disagree": 1}, "on_each_pair's_order": {"agree": 3, "disagree": 0}, "mean_difference": 1.43, "mean_absolute_difference_as_percent_of_the_mean_size": 110.3, "mean_absolute_difference_in_changes_between_members_as_percent_of_their_mean_size": 95.9}}}, {"quantity": "the reaction energy, in eV", "methods_and_checks": ["A model of a step in thermal atomic layer etching. Materials and reagents are varied systematically, so this pair needn't be a known or workable etch. A star marks what is bound to the surface. Each gas is the one written molecule, though some would condense or form dimers, as those of Al and Ga do strongly. Plane-wave PAW DFT on slabs in the DFT code, with no zero-point terms. A learned potential proposed the structures, r²SCAN+rVV10 converged them, and any other method is a single point on those. This sort missed our check against the temperatures at which chlorosilanes begin to exchange Cl for F on fluoride powders, which tests only an order. Over 14 cases, the path's highest point over the free reagent in r²SCAN+rVV10 put 16 of 22 like pairs (73%) in the measured order, where the mark was 75% and chance gives 50%. No other reagent or sort of surface was tested. Si(CH₃)₄, which doesn't react, lay above SiCl₄ on 5 of the 5 fluorides that have both values, where the mark was 5 of 6. No single step's measured barrier was found. RPBE has no dispersion term, so can put a state that dispersion binds, as it does a large adsorbed molecule, far too high. The methods' agreement is therefore also counted without it. A search with twice the effort and another seed led DFT to a highest saddle or a product over 0.1 eV lower in 8 of 28 repeated cases (by up to 1.19 eV), and to another sort of outcome in 3. On bare oxides alone, it found a lower one in 4 of 7. "], "members": [{"member": "SiCl₂(CH₃)₂", "note": "F* + SiCl₂(CH₃)₂ → Cl* + SiFCl(CH₃)₂. The surface after is in the lowest form that was found with the ligand on that atom, and not the path's own. In that form, a ligand is mainly bonded to a neighbouring Ga atom. Its own record lists a doubt.", "r²SCAN+rVV10": -0.92, "rev-vdW-DF2": -0.89, "RPBE": -0.72, "HSE06-D3(BJ)": -1.02, "ωB97M-V": -0.92}, {"member": "SiCl₄", "note": "F* + SiCl₄ → Cl* + SiFCl₃. The surface after is in the lowest form that was found with the ligand on that atom, and not the path's own. In that form, a ligand is mainly bonded to a neighbouring Ga atom. Its own record lists a doubt.", "r²SCAN+rVV10": -0.99, "rev-vdW-DF2": -0.95, "RPBE": -0.77, "HSE06-D3(BJ)": -1.08, "ωB97M-V": -0.99}, {"member": "SiHCl(CH₃)₂", "note": "F* + SiHCl(CH₃)₂ → Cl* + SiHF(CH₃)₂. The surface after is in the lowest form that was found with the ligand on that atom, and not the path's own. In that form, a ligand is mainly bonded to a neighbouring Ga atom. Its own record lists a doubt.", "r²SCAN+rVV10": -0.84, "rev-vdW-DF2": -0.83, "RPBE": -0.64, "HSE06-D3(BJ)": -0.94, "ωB97M-V": -0.85}], "agreement": {"margin": 0.03, "all methods but RPBE": {"on_each_member's_sign": {"agree": 3, "disagree": 0}, "on_each_pair's_order": {"agree": 3, "disagree": 0}}, "all methods": {"on_each_member's_sign": {"agree": 3, "disagree": 0}, "on_each_pair's_order": {"agree": 3, "disagree": 0}}, "rev-vdW-DF2 against r²SCAN+rVV10": {"on_each_member's_sign": {"agree": 3, "disagree": 0}, "on_each_pair's_order": {"agree": 3, "disagree": 0}, "mean_difference": 0.0267, "mean_absolute_difference_as_percent_of_the_mean_size": 2.9, "mean_absolute_difference_in_changes_between_members_as_percent_of_their_mean_size": 20.0}, "HSE06-D3(BJ) against r²SCAN+rVV10": {"on_each_member's_sign": {"agree": 3, "disagree": 0}, "on_each_pair's_order": {"agree": 3, "disagree": 0}, "mean_difference": -0.0967, "mean_absolute_difference_as_percent_of_the_mean_size": 10.5, "mean_absolute_difference_in_changes_between_members_as_percent_of_their_mean_size": 6.7}, "ωB97M-V against r²SCAN+rVV10": {"on_each_member's_sign": {"agree": 3, "disagree": 0}, "on_each_pair's_order": {"agree": 3, "disagree": 0}, "mean_difference": -0.00333, "mean_absolute_difference_as_percent_of_the_mean_size": 0.4, "mean_absolute_difference_in_changes_between_members_as_percent_of_their_mean_size": 6.7}, "RPBE against r²SCAN+rVV10": {"on_each_member's_sign": {"agree": 3, "disagree": 0}, "on_each_pair's_order": {"agree": 3, "disagree": 0}, "mean_difference": 0.207, "mean_absolute_difference_as_percent_of_the_mean_size": 22.5, "mean_absolute_difference_in_changes_between_members_as_percent_of_their_mean_size": 13.3}}}]}